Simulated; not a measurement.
{"material": "monolayer α-In₂Se₃ (octahedral In down) on W(100)", "family": "contacts to monolayer semiconductors", "design": {"channel": "octa-down-In2Se3", "contact": "W", "face": "(100)"}, "system": "monolayer α-In₂Se₃ (octahedral In down) on W(100)", "channel": "α-In₂Se₃ (octahedral In down)", "contact": "W", "contact_structure": "bcc", "contact_face": "(100)", "method": "One unstrained sheet on a slab of the contact, relaxed in r²SCAN+rVV10 by our DFT code, with 0.1 eV of Gaussian smearing, from a structure that the learned potential PET-MAD had chosen and relaxed. The free sheet's HSE06 band edges, with spin–orbit shifts from r²SCAN in VASP, are placed by the electrostatic potential at the sheet's innermost atoms. The values are the cells' weighted mean.", "check_against_measurements": {"summary": "Against published spectra of 18 monolayers on clean conductors (such as those of Bruix et al.), hole barriers were 0.20 eV off (root mean square, and 0.64 at worst), and the change from one channel to another 0.13 eV off, while three monolayer transistors' electron barriers (Xing et al. and Liu et al.) were 0.16 to 0.63 eV under the calculated ones. The change from one contact to another is much less sure: in those spectra it was 0.23 eV off, no better than predicting no change (0.20), and in devices, mostly of thicker flakes that were calculated as one sheet, it was 0.34 eV off against 0.42, a gain that rests on one laboratory's series, with only 5 of 14 large calculated changes measured at half their size or more. One more measured contact gave no result, as its relaxation didn't settle. A later comparison, with one spectrum each of MoSSe, WSSe, PtTe₂, phosphorene, arsenene and PbI₂ (such as that of Sakano et al.), was worse: their hole barriers were 0.38 eV off (0.73 for phosphorene), and a change of channel 0.41 eV, against 0.73 for predicting none. Beyond those, only the dichalcogenides of Mo and W, PtSe₂, InSe and GaSe were compared. The other properties, the metallic compounds and most of the other contacts weren't.", "properties": {"electron barrier": {"bar": "missed, with an error of 0.23 eV in a change of contact in spectra, against 0.20 for predicting no change, though it met the bar in devices and, over all the spectra, for a change of channel", "least_change_taken_as_resolved": "0.45 eV"}, "hole barrier": {"bar": "missed, with an error of 0.23 eV in a change of contact in spectra, against 0.20 for predicting no change, though it met the bar in devices and, over all the spectra, for a change of channel", "least_change_taken_as_resolved": "0.45 eV"}}, "failed": {"a barrier's change between two contacts, against spectra": "an error in a change of 0.23 eV, against a bar of 0.40 and 0.20 for predicting no change, though it beat that against devices"}}, "limits": "This is an ideal, clean and static contact to an undoped sheet, unlike a metal that is evaporated straight onto one. The free sheet's edges are moved rigidly, which leaves out the contact's screening of the gap and the mixing of their states. Barriers read from transistors can be far lower. Only pure Fe, Co and Ni have spin, and no charge density wave is looked for, though a contact's free top layer can relax into one. The sheet can shift one thin slab's work function by up to about 0.3 eV.", "notes": ["its edges are moved with the potential at its middle, so once carriers enter a band that lies on one side, the barriers can be off by about 0.3 eV"], "caution": "Some of these results are doubtful; see the notes after them.", "definitions": "The electron barrier is the sheet's conduction edge less the Fermi level, and the hole barrier the Fermi level less its valence edge. The spacing is between the two facing planes of atoms. The work of separation parts the two without letting either relax.", "free_sheet": {"structure": "α", "lattice_A": [4.028, 4.028], "ionisation_energy_eV": 6.893, "electron_affinity_eV": 5.355}, "values": {"electron_barrier_eV": 0.1, "hole_barrier_eV": 1.438, "work_function_of_slab_underside_eV": 4.221, "vacuum_level_change_on_adding_sheet_eV": 0.613, "rigid_work_of_separation_J_per_m2": 5.323, "spacing_between_outer_planes_A": 1.792}, "cells": [{"contact_thickness": "6 planes", "contact_strains": [0.0271, -0.0338], "area_A2": 168.6, "weight": 0.5, "values": {"electron_barrier_eV": 0.097, "hole_barrier_eV": 1.44, "work_function_of_slab_underside_eV": 4.233, "vacuum_level_change_on_adding_sheet_eV": 0.624, "rigid_work_of_separation_J_per_m2": 5.32, "spacing_between_outer_planes_A": 1.787}, "largest_force_eV_per_A": 0.06, "structure_from_learned_potential": {"cell_A": [[0.0, 6.976, 0.0], [-24.167, 0.0, 0.0], [0.0, 0.0, 31.429]], "symbols": ["Se", "In", "Se", "In", "Se", "Se", "In", "Se", "In", "Se", "Se", "In", "Se", "In", "Se", "Se", "In", "Se", "In", "Se", "Se", "In", "Se", "In", "Se", "Se", "In", "Se", "In", "Se", "Se", "In", "Se", "In", "Se", "Se", "In", "Se", "In", "Se", "Se", "In", "Se", "In", "Se", "Se", "In", "Se", "In", "Se", "Se", "In", "Se", "In", "Se", "Se", "In", "Se", "In", "Se", "W", "W", "W", "W", "W", "W", "W", "W", "W", "W", "W", "W", "W", "W", "W", "W", "W", "W", "W", "W", "W", "W", "W", "W", "W", "W", "W", "W", "W", "W", "W", "W", "W", "W", "W", "W", "W", "W", "W", "W", "W", "W", "W", "W", "W", "W", "W", "W", "W", "W", "W", "W", "W", "W", "W", "W", "W", "W", "W", "W", "W", "W", "W", "W", "W", "W", "W", "W", "W", "W", "W", "W", "W", "W", "W", "W", "W", "W", "W", "W", "W", "W", "W", "W", "W", "W", "W", "W", "W", "W", "W", "W", "W", "W", "W", "W", "W", "W", "W", "W", "W", "W"], "positions_A": [[-43.036, 7.179, 24.353], [-43.093, 9.483, 23.098], [-42.696, 9.935, 20.61], [-40.743, 8.691, 18.985], [-43.305, 7.261, 16.262], [-45.187, 10.594, 24.285], [-45.144, 13.013, 23.228], [-44.821, 13.464, 20.773], [-42.947, 12.237, 18.826], [-44.866, 10.401, 16.185], [-39.213, 7.15, 24.415], [-39.108, 9.461, 23.179], [-38.838, 9.739, 20.638], [-37.003, 8.228, 19.104], [-39.768, 6.999, 16.846], [-41.106, 10.753, 24.302], [-41.121, 13.004, 22.9], [-40.783, 13.261, 20.355], [-38.546, 11.983, 18.82], [-41.311, 10.432, 16.848], [-34.857, 7.165, 24.294], [-35.061, 9.474, 23.061], [-34.911, 9.58, 20.487], [-33.194, 8.236, 18.93], [-36.2, 6.844, 16.205], [-37.027, 10.55, 24.429], [-37.084, 12.988, 23.397], [-36.802, 13.044, 20.904], [-35.238, 11.936, 18.712], [-37.737, 10.016, 16.291], [-30.945, 7.277, 23.315], [-31.191, 9.585, 22.009], [-30.857, 9.449, 19.31], [-29.645, 7.764, 17.213], [-32.628, 6.563, 16.83], [-32.863, 10.697, 23.796], [-33.19, 13.019, 22.603], [-32.829, 12.834, 20.103], [-31.104, 11.182, 17.175], [-34.131, 9.875, 16.853], [-27.146, 7.246, 23.156], [-26.928, 9.622, 22.083], [-26.802, 9.647, 19.548], [-24.351, 8.817, 18.747], [-26.218, 7.578, 16.367], [-29.053, 10.818, 23.032], [-29.145, 13.123, 21.758], [-29.046, 12.894, 19.164], [-26.501, 12.206, 18.415], [-27.77, 10.794, 16.267], [-23.21, 7.173, 24.115], [-22.962, 9.474, 22.895], [-22.635, 9.986, 20.421], [-20.472, 8.697, 19.029], [-22.759, 7.431, 16.843], [-25.147, 10.753, 23.652], [-24.921, 13.064, 22.421], [-24.518, 13.292, 19.898], [-21.954, 12.175, 18.533], [-24.34, 10.809, 16.848], [-2.833, 5.744, 14.687], [-1.537, 2.936, 14.834], [-0.003, 0.067, 14.761], [-5.602, 4.434, 14.716], [-4.062, 1.579, 14.805], [-9.946, 6.221, 14.753], [-8.573, 3.275, 14.758], [-7.099, 0.36, 14.743], [-12.801, 4.912, 14.662], [-11.474, 2.12, 14.84], [-17.033, 6.644, 14.796], [-15.644, 3.639, 14.782], [-14.162, 0.802, 14.836], [-19.893, 5.358, 14.67], [-18.539, 2.531, 14.834], [-22.812, 4.056, 14.76], [-21.264, 1.176, 14.818], [-0.735, 4.949, 13.261], [-23.461, 2.049, 13.27], [-22.023, 6.118, 13.271], [-3.565, 3.662, 13.184], [-2.117, 0.844, 13.191], [-7.801, 5.324, 13.262], [-6.401, 2.442, 13.282], [-4.965, 6.536, 13.28], [-10.658, 4.128, 13.272], [-9.221, 1.241, 13.28], [-14.915, 5.715, 13.276], [-13.514, 2.844, 13.207], [-12.067, 0.042, 13.222], [-17.78, 4.552, 13.269], [-16.346, 1.65, 13.281], [-20.629, 3.255, 13.23], [-19.178, 0.455, 13.21], [-22.745, 4.104, 11.608], [-21.324, 1.231, 11.608], [-19.902, 5.335, 11.608], [-1.422, 2.873, 11.608], [-24.167, 6.976, 11.608], [-5.686, 4.514, 11.608], [-4.265, 1.642, 11.608], [-2.843, 5.745, 11.608], [-8.53, 3.283, 11.608], [-7.108, 0.41, 11.608], [-12.794, 4.924, 11.608], [-11.373, 2.052, 11.608], [-9.951, 6.156, 11.608], [-15.638, 3.693, 11.608], [-14.216, 0.821, 11.608], [-18.481, 2.462, 11.608], [-17.059, 6.566, 11.608], [-20.613, 3.283, 10.076], [-19.191, 0.41, 10.076], [-17.77, 4.514, 10.076], [-23.456, 2.052, 10.076], [-22.035, 6.156, 10.076], [-3.554, 3.693, 10.076], [-2.132, 0.821, 10.076], [-0.711, 4.924, 10.076], [-6.397, 2.462, 10.076], [-4.976, 6.566, 10.076], [-10.662, 4.104, 10.076], [-9.24, 1.231, 10.076], [-7.819, 5.335, 10.076], [-13.505, 2.873, 10.076], [-12.084, 6.976, 10.076], [-16.348, 1.642, 10.076], [-14.927, 5.745, 10.076], [-18.481, 2.462, 8.403], [-17.059, 6.566, 8.403], [-15.638, 3.693, 8.403], [-21.324, 1.231, 8.403], [-19.902, 5.335, 8.403], [-1.422, 2.873, 8.403], [0.0, 0.0, 8.403], [-22.745, 4.104, 8.403], [-4.265, 1.642, 8.403], [-2.843, 5.745, 8.403], [-8.53, 3.283, 8.403], [-7.108, 0.41, 8.403], [-5.686, 4.514, 8.403], [-11.373, 2.052, 8.403], [-9.951, 6.156, 8.403], [-14.216, 0.821, 8.403], [-12.794, 4.924, 8.403], [-16.348, 1.642, 7.0], [-14.927, 5.745, 7.0], [-13.505, 2.873, 7.0], [-19.191, 0.41, 7.0], [-17.77, 4.514, 7.0], [-23.456, 2.052, 7.0], [-22.035, 6.156, 7.0], [-20.613, 3.283, 7.0], [-2.132, 0.821, 7.0], [-0.711, 4.924, 7.0], [-6.397, 2.462, 7.0], [-4.976, 6.566, 7.0], [-3.554, 3.693, 7.0], [-9.24, 1.231, 7.0], [-7.819, 5.335, 7.0], [-12.084, 6.976, 7.0], [-10.662, 4.104, 7.0]]}, "structure_after_dft": {"cell_A": [[0.0, 6.976, 0.0], [-24.167, 0.0, 0.0], [0.0, 0.0, 31.429]], "symbols": ["Se", "In", "Se", "In", "Se", "Se", "In", "Se", "In", "Se", "Se", "In", "Se", "In", "Se", "Se", "In", "Se", "In", "Se", "Se", "In", "Se", "In", "Se", "Se", "In", "Se", "In", "Se", "Se", "In", "Se", "In", "Se", "Se", "In", "Se", "In", "Se", "Se", "In", "Se", "In", "Se", "Se", "In", "Se", "In", "Se", "Se", "In", "Se", "In", "Se", "Se", "In", "Se", "In", "Se", "W", "W", "W", "W", "W", "W", "W", "W", "W", "W", "W", "W", "W", "W", "W", "W", "W", "W", "W", "W", "W", "W", "W", "W", "W", "W", "W", "W", "W", "W", "W", "W", "W", "W", "W", "W", "W", "W", "W", "W", "W", "W", "W", "W", "W", "W", "W", "W", "W", "W", "W", "W", "W", "W", "W", "W", "W", "W", "W", "W", "W", "W", "W", "W", "W", "W", "W", "W", "W", "W", "W", "W", "W", "W", "W", "W", "W", "W", "W", "W", "W", "W", "W", "W", "W", "W", "W", "W", "W", "W", "W", "W", "W", "W", "W", "W", "W", "W", "W", "W", "W", "W"], "positions_A": [[-43.675, 8.178, 24.089], [-43.821, 10.513, 22.712], [-42.485, 9.566, 20.519], [-40.48, 8.497, 18.827], [-43.28, 7.253, 16.216], [-45.87, 11.3, 24.332], [-45.718, 13.734, 23.284], [-44.427, 12.868, 21.203], [-42.694, 11.957, 18.781], [-44.888, 10.373, 16.291], [-39.903, 7.972, 23.905], [-39.758, 10.312, 22.695], [-38.649, 9.718, 20.386], [-36.611, 8.056, 19.152], [-39.714, 6.849, 16.805], [-41.713, 11.593, 23.888], [-41.951, 13.854, 22.438], [-40.551, 13.164, 20.275], [-38.112, 12.08, 18.814], [-41.269, 10.313, 16.898], [-35.533, 8.011, 24.358], [-35.64, 10.336, 23.098], [-34.642, 9.557, 20.69], [-33.147, 8.09, 18.736], [-36.161, 6.83, 16.18], [-37.808, 11.319, 24.238], [-37.65, 13.809, 23.319], [-36.344, 13.075, 21.209], [-34.946, 11.823, 18.787], [-37.76, 9.994, 16.319], [-31.638, 8.095, 23.042], [-32.051, 10.389, 21.725], [-30.902, 9.374, 19.373], [-29.378, 6.807, 16.679], [-32.629, 6.326, 16.804], [-33.444, 11.507, 23.84], [-33.928, 13.755, 22.494], [-32.574, 12.777, 20.289], [-31.03, 10.778, 17.145], [-34.135, 9.844, 16.842], [-27.909, 7.753, 22.875], [-27.607, 10.136, 21.873], [-26.656, 9.622, 19.531], [-24.163, 8.74, 18.73], [-26.167, 7.659, 16.316], [-29.714, 11.417, 22.683], [-30.065, 13.711, 21.354], [-28.823, 12.917, 19.102], [-26.328, 12.067, 18.527], [-27.731, 10.802, 16.311], [-23.847, 7.819, 23.938], [-23.536, 10.202, 22.801], [-22.4, 9.624, 20.55], [-20.269, 8.08, 19.137], [-22.761, 7.308, 16.826], [-25.804, 11.305, 23.449], [-25.625, 13.675, 22.302], [-24.459, 13.269, 20.028], [-21.77, 12.018, 18.718], [-24.31, 10.806, 16.882], [-2.837, 5.73, 14.701], [-1.501, 2.958, 14.848], [-0.011, 0.079, 14.747], [-5.592, 4.443, 14.758], [-4.12, 1.664, 14.779], [-9.925, 6.246, 14.741], [-8.584, 3.284, 14.746], [-7.137, 0.317, 14.754], [-12.813, 4.89, 14.685], [-11.469, 2.097, 14.83], [-17.029, 6.633, 14.753], [-15.657, 3.608, 14.783], [-14.153, 0.811, 14.828], [-19.915, 5.312, 14.694], [-18.56, 2.534, 14.851], [-22.772, 4.046, 14.764], [-21.281, 1.214, 14.828], [-0.719, 4.954, 13.261], [-23.454, 2.055, 13.265], [-22.025, 6.124, 13.271], [-3.55, 3.677, 13.21], [-2.126, 0.85, 13.236], [-7.807, 5.315, 13.255], [-6.406, 2.441, 13.297], [-4.967, 6.556, 13.284], [-10.662, 4.123, 13.266], [-9.23, 1.244, 13.266], [-14.919, 5.71, 13.271], [-13.518, 2.857, 13.234], [-12.08, 0.017, 13.257], [-17.781, 4.538, 13.271], [-16.345, 1.642, 13.268], [-20.63, 3.264, 13.251], [-19.182, 0.433, 13.272], [-22.745, 4.104, 11.642], [-21.324, 1.231, 11.642], [-19.902, 5.335, 11.642], [-1.422, 2.873, 11.642], [-24.167, 6.976, 11.642], [-5.686, 4.514, 11.642], [-4.265, 1.642, 11.642], [-2.843, 5.745, 11.642], [-8.53, 3.283, 11.642], [-7.108, 0.41, 11.642], [-12.794, 4.924, 11.642], [-11.373, 2.052, 11.642], [-9.951, 6.156, 11.642], [-15.638, 3.693, 11.642], [-14.216, 0.821, 11.642], [-18.481, 2.462, 11.642], [-17.059, 6.566, 11.642], [-20.613, 3.283, 10.109], [-19.191, 0.41, 10.109], [-17.77, 4.514, 10.109], [-23.456, 2.052, 10.109], [-22.035, 6.156, 10.109], [-3.554, 3.693, 10.109], [-2.132, 0.821, 10.109], [-0.711, 4.924, 10.109], [-6.397, 2.462, 10.109], [-4.976, 6.566, 10.109], [-10.662, 4.104, 10.109], [-9.24, 1.231, 10.109], [-7.819, 5.335, 10.109], [-13.505, 2.873, 10.109], [-12.084, 6.976, 10.109], [-16.348, 1.642, 10.109], [-14.927, 5.745, 10.109], [-18.481, 2.462, 8.467], [-17.059, 6.566, 8.467], [-15.638, 3.693, 8.467], [-21.324, 1.231, 8.467], [-19.902, 5.335, 8.467], [-1.422, 2.873, 8.467], [0.0, 0.0, 8.467], [-22.745, 4.104, 8.467], [-4.265, 1.642, 8.467], [-2.843, 5.745, 8.467], [-8.53, 3.283, 8.467], [-7.108, 0.41, 8.467], [-5.686, 4.514, 8.467], [-11.373, 2.052, 8.467], [-9.951, 6.156, 8.467], [-14.216, 0.821, 8.467], [-12.794, 4.924, 8.467], [-16.348, 1.642, 7.065], [-14.927, 5.745, 7.065], [-13.505, 2.873, 7.065], [-19.191, 0.41, 7.065], [-17.77, 4.514, 7.065], [-23.456, 2.052, 7.065], [-22.035, 6.156, 7.065], [-20.613, 3.283, 7.065], [-2.132, 0.821, 7.065], [-0.711, 4.924, 7.065], [-6.397, 2.462, 7.065], [-4.976, 6.566, 7.065], [-3.554, 3.693, 7.065], [-9.24, 1.231, 7.065], [-7.819, 5.335, 7.065], [-12.084, 6.976, 7.065], [-10.662, 4.104, 7.065]]}}, {"contact_thickness": "7 planes", "contact_strains": [0.0271, -0.0338], "area_A2": 168.6, "weight": 0.5, "values": {"electron_barrier_eV": 0.102, "hole_barrier_eV": 1.436, "work_function_of_slab_underside_eV": 4.209, "vacuum_level_change_on_adding_sheet_eV": 0.603, "rigid_work_of_separation_J_per_m2": 5.326, "spacing_between_outer_planes_A": 1.796}, "largest_force_eV_per_A": 0.098, "structure_from_learned_potential": {"cell_A": [[0.0, 6.976, 0.0], [-24.167, 0.0, 0.0], [0.0, 0.0, 33.052]], "symbols": ["Se", "In", "Se", "In", "Se", "Se", "In", "Se", "In", "Se", "Se", "In", "Se", "In", "Se", "Se", "In", "Se", "In", "Se", "Se", "In", "Se", "In", "Se", "Se", "In", "Se", "In", "Se", "Se", "In", "Se", "In", "Se", "Se", "In", "Se", "In", "Se", "Se", "In", "Se", "In", "Se", "Se", "In", "Se", "In", "Se", "Se", "In", "Se", "In", "Se", "Se", "In", "Se", "In", "Se", "W", "W", "W", "W", "W", "W", "W", "W", "W", "W", "W", "W", "W", "W", "W", "W", "W", "W", "W", "W", "W", "W", "W", "W", "W", "W", "W", "W", "W", "W", "W", "W", "W", "W", "W", "W", "W", "W", "W", "W", "W", "W", "W", "W", "W", "W", "W", "W", "W", "W", "W", "W", "W", "W", "W", "W", "W", "W", "W", "W", "W", "W", "W", "W", "W", "W", "W", "W", "W", "W", "W", "W", "W", "W", "W", "W", "W", "W", "W", "W", "W", "W", "W", "W", "W", "W", "W", "W", "W", "W", "W", "W", "W", "W", "W", "W", "W", "W", "W", "W", "W", "W", "W", "W", "W", "W", "W", "W", "W", "W", "W", "W", "W", "W", "W", "W", "W", "W", "W"], "positions_A": [[-42.966, 7.23, 25.967], [-43.035, 9.531, 24.706], [-42.637, 9.931, 22.205], [-40.666, 8.688, 20.605], [-43.32, 7.258, 17.846], [-45.12, 10.635, 25.928], [-45.082, 13.054, 24.869], [-44.722, 13.412, 22.404], [-42.865, 12.239, 20.426], [-44.86, 10.409, 17.832], [-39.138, 7.19, 26.052], [-39.032, 9.488, 24.79], [-38.775, 9.783, 22.249], [-36.927, 8.266, 20.739], [-39.771, 6.978, 18.436], [-41.035, 10.786, 25.904], [-41.044, 13.051, 24.525], [-40.704, 13.27, 21.974], [-38.471, 12.014, 20.406], [-41.291, 10.401, 18.447], [-34.786, 7.214, 25.962], [-34.965, 9.512, 24.695], [-34.808, 9.573, 22.124], [-33.137, 8.204, 20.518], [-36.213, 6.806, 17.822], [-36.944, 10.579, 26.044], [-37.009, 13.025, 25.036], [-36.766, 13.076, 22.535], [-35.16, 11.932, 20.402], [-37.728, 9.994, 17.908], [-30.841, 7.447, 24.818], [-31.131, 9.739, 23.494], [-30.812, 9.403, 20.903], [-29.462, 7.156, 18.467], [-32.678, 6.524, 18.425], [-32.739, 10.752, 25.371], [-33.093, 13.121, 24.28], [-32.775, 12.851, 21.779], [-31.169, 11.075, 18.755], [-34.134, 9.84, 18.443], [-27.104, 7.343, 24.755], [-26.851, 9.688, 23.619], [-26.691, 9.638, 21.094], [-24.214, 8.828, 20.379], [-26.182, 7.546, 18.02], [-28.987, 10.914, 24.529], [-29.054, 13.241, 23.276], [-28.903, 12.79, 20.737], [-26.301, 12.203, 20.055], [-27.767, 10.835, 17.915], [-23.133, 7.214, 25.801], [-22.918, 9.518, 24.568], [-22.525, 9.965, 22.085], [-20.392, 8.64, 20.64], [-22.753, 7.409, 18.433], [-25.132, 10.772, 25.288], [-24.871, 13.115, 24.14], [-24.42, 13.328, 21.619], [-21.928, 12.168, 20.204], [-24.286, 10.795, 18.439], [-2.847, 5.77, 16.301], [-1.551, 2.935, 16.455], [-0.024, 0.08, 16.369], [-5.596, 4.456, 16.349], [-4.009, 1.632, 16.407], [-9.968, 6.222, 16.35], [-8.582, 3.257, 16.352], [-7.147, 0.357, 16.333], [-12.804, 4.881, 16.265], [-11.493, 2.085, 16.446], [-17.037, 6.642, 16.387], [-15.631, 3.618, 16.387], [-14.152, 0.798, 16.445], [-19.899, 5.343, 16.269], [-18.553, 2.533, 16.441], [-22.783, 4.056, 16.352], [-21.268, 1.197, 16.423], [-0.729, 4.954, 14.853], [-23.459, 2.055, 14.853], [-22.024, 6.124, 14.857], [-3.566, 3.678, 14.765], [-2.113, 0.854, 14.767], [-7.808, 5.319, 14.844], [-6.394, 2.447, 14.87], [-4.967, 6.549, 14.862], [-10.66, 4.124, 14.854], [-9.234, 1.235, 14.852], [-14.912, 5.708, 14.859], [-13.516, 2.839, 14.777], [-12.075, 0.027, 14.799], [-17.782, 4.548, 14.855], [-16.349, 1.646, 14.86], [-20.626, 3.256, 14.798], [-19.18, 0.454, 14.802], [-22.745, 4.104, 13.224], [-21.324, 1.231, 13.224], [-19.902, 5.335, 13.224], [-1.422, 2.873, 13.224], [-24.167, 6.976, 13.224], [-5.686, 4.514, 13.224], [-4.265, 1.642, 13.224], [-2.843, 5.745, 13.224], [-8.53, 3.283, 13.224], [-7.108, 0.41, 13.224], [-12.794, 4.924, 13.224], [-11.373, 2.052, 13.224], [-9.951, 6.156, 13.224], [-15.638, 3.693, 13.224], [-14.216, 0.821, 13.224], [-18.481, 2.462, 13.224], [-17.059, 6.566, 13.224], [-20.613, 3.283, 11.633], [-19.191, 0.41, 11.633], [-17.77, 4.514, 11.633], [-23.456, 2.052, 11.633], [-22.035, 6.156, 11.633], [-3.554, 3.693, 11.633], [-2.132, 0.821, 11.633], [-0.711, 4.924, 11.633], [-6.397, 2.462, 11.633], [-4.976, 6.566, 11.633], [-10.662, 4.104, 11.633], [-9.24, 1.231, 11.633], [-7.819, 5.335, 11.633], [-13.505, 2.873, 11.633], [-12.084, 6.976, 11.633], [-16.348, 1.642, 11.633], [-14.927, 5.745, 11.633], [-18.481, 2.462, 10.067], [-17.059, 6.566, 10.067], [-15.638, 3.693, 10.067], [-21.324, 1.231, 10.067], [-19.902, 5.335, 10.067], [-1.422, 2.873, 10.067], [0.0, 0.0, 10.067], [-22.745, 4.104, 10.067], [-4.265, 1.642, 10.067], [-2.843, 5.745, 10.067], [-8.53, 3.283, 10.067], [-7.108, 0.41, 10.067], [-5.686, 4.514, 10.067], [-11.373, 2.052, 10.067], [-9.951, 6.156, 10.067], [-14.216, 0.821, 10.067], [-12.794, 4.924, 10.067], [-16.348, 1.642, 8.413], [-14.927, 5.745, 8.413], [-13.505, 2.873, 8.413], [-19.191, 0.41, 8.413], [-17.77, 4.514, 8.413], [-23.456, 2.052, 8.413], [-22.035, 6.156, 8.413], [-20.613, 3.283, 8.413], [-2.132, 0.821, 8.413], [-0.711, 4.924, 8.413], [-6.397, 2.462, 8.413], [-4.976, 6.566, 8.413], [-3.554, 3.693, 8.413], [-9.24, 1.231, 8.413], [-7.819, 5.335, 8.413], [-12.084, 6.976, 8.413], [-10.662, 4.104, 8.413], [-14.216, 0.821, 7.0], [-12.794, 4.924, 7.0], [-11.373, 2.052, 7.0], [-17.059, 6.566, 7.0], [-15.638, 3.693, 7.0], [-21.324, 1.231, 7.0], [-19.902, 5.335, 7.0], [-18.481, 2.462, 7.0], [-24.167, 6.976, 7.0], [-22.745, 4.104, 7.0], [-4.265, 1.642, 7.0], [-2.843, 5.745, 7.0], [-1.422, 2.873, 7.0], [-7.108, 0.41, 7.0], [-5.686, 4.514, 7.0], [-9.951, 6.156, 7.0], [-8.53, 3.283, 7.0]]}, "structure_after_dft": {"cell_A": [[0.0, 6.976, 0.0], [-24.167, 0.0, 0.0], [0.0, 0.0, 33.052]], "symbols": ["Se", "In", "Se", "In", "Se", "Se", "In", "Se", "In", "Se", "Se", "In", "Se", "In", "Se", "Se", "In", "Se", "In", "Se", "Se", "In", "Se", "In", "Se", "Se", "In", "Se", "In", "Se", "Se", "In", "Se", "In", "Se", "Se", "In", "Se", "In", "Se", "Se", "In", "Se", "In", "Se", "Se", "In", "Se", "In", "Se", "Se", "In", "Se", "In", "Se", "Se", "In", "Se", "In", "Se", "W", "W", "W", "W", "W", "W", "W", "W", "W", "W", "W", "W", "W", "W", "W", "W", "W", "W", "W", "W", "W", "W", "W", "W", "W", "W", "W", "W", "W", "W", "W", "W", "W", "W", "W", "W", "W", "W", "W", "W", "W", "W", "W", "W", "W", "W", "W", "W", "W", "W", "W", "W", "W", "W", "W", "W", "W", "W", "W", "W", "W", "W", "W", "W", "W", "W", "W", "W", "W", "W", "W", "W", "W", "W", "W", "W", "W", "W", "W", "W", "W", "W", "W", "W", "W", "W", "W", "W", "W", "W", "W", "W", "W", "W", "W", "W", "W", "W", "W", "W", "W", "W", "W", "W", "W", "W", "W", "W", "W", "W", "W", "W", "W", "W", "W", "W", "W", "W", "W"], "positions_A": [[-43.576, 8.175, 25.707], [-43.738, 10.5, 24.322], [-42.476, 9.574, 22.064], [-40.461, 8.496, 20.419], [-43.263, 7.245, 17.899], [-45.778, 11.286, 25.968], [-45.617, 13.716, 24.918], [-44.349, 12.857, 22.825], [-42.662, 11.979, 20.378], [-44.882, 10.39, 17.904], [-39.827, 7.959, 25.53], [-39.641, 10.291, 24.315], [-38.611, 9.727, 21.962], [-36.56, 8.03, 20.777], [-39.716, 6.844, 18.381], [-41.616, 11.562, 25.488], [-41.877, 13.821, 24.057], [-40.502, 13.172, 21.876], [-38.077, 12.103, 20.414], [-41.263, 10.312, 18.468], [-35.438, 7.981, 26.011], [-35.544, 10.315, 24.77], [-34.624, 9.566, 22.341], [-33.162, 8.088, 20.348], [-36.15, 6.823, 17.751], [-37.722, 11.294, 25.888], [-37.569, 13.796, 24.987], [-36.322, 13.078, 22.852], [-34.932, 11.812, 20.443], [-37.764, 9.992, 17.969], [-31.576, 8.096, 24.616], [-31.996, 10.402, 23.315], [-30.906, 9.388, 20.945], [-29.39, 6.821, 18.282], [-32.616, 6.329, 18.41], [-33.351, 11.511, 25.466], [-33.879, 13.739, 24.101], [-32.589, 12.773, 21.885], [-31.045, 10.778, 18.728], [-34.136, 9.86, 18.441], [-27.805, 7.792, 24.476], [-27.521, 10.176, 23.454], [-26.614, 9.747, 21.09], [-24.144, 8.811, 20.347], [-26.17, 7.628, 17.946], [-29.647, 11.424, 24.273], [-29.954, 13.739, 22.986], [-28.832, 12.947, 20.711], [-26.301, 12.223, 20.04], [-27.769, 10.773, 17.937], [-23.746, 7.822, 25.546], [-23.46, 10.216, 24.432], [-22.38, 9.735, 22.139], [-20.316, 8.096, 20.774], [-22.772, 7.33, 18.411], [-25.729, 11.328, 25.062], [-25.528, 13.69, 23.904], [-24.406, 13.337, 21.607], [-21.717, 12.108, 20.285], [-24.291, 10.828, 18.455], [-2.84, 5.712, 16.325], [-1.52, 2.96, 16.439], [-0.033, 0.08, 16.343], [-5.577, 4.444, 16.358], [-4.113, 1.67, 16.368], [-9.901, 6.239, 16.337], [-8.593, 3.276, 16.344], [-7.148, 0.302, 16.351], [-12.824, 4.862, 16.292], [-11.492, 2.133, 16.437], [-17.065, 6.627, 16.35], [-15.615, 3.622, 16.382], [-14.151, 0.83, 16.415], [-19.905, 5.334, 16.293], [-18.571, 2.508, 16.445], [-22.752, 4.041, 16.356], [-21.247, 1.2, 16.429], [-0.72, 4.954, 14.845], [-23.452, 2.058, 14.848], [-22.025, 6.126, 14.852], [-3.545, 3.676, 14.784], [-2.126, 0.853, 14.809], [-7.804, 5.31, 14.83], [-6.401, 2.437, 14.874], [-4.96, 6.553, 14.867], [-10.667, 4.123, 14.845], [-9.236, 1.242, 14.844], [-14.918, 5.713, 14.849], [-13.518, 2.853, 14.799], [-12.081, 0.018, 14.852], [-17.783, 4.538, 14.853], [-16.348, 1.645, 14.855], [-20.623, 3.264, 14.831], [-19.186, 0.435, 14.834], [-22.745, 4.104, 13.248], [-21.324, 1.231, 13.248], [-19.902, 5.335, 13.248], [-1.422, 2.873, 13.248], [-24.167, 6.976, 13.248], [-5.686, 4.514, 13.248], [-4.265, 1.642, 13.248], [-2.843, 5.745, 13.248], [-8.53, 3.283, 13.248], [-7.108, 0.41, 13.248], [-12.794, 4.924, 13.248], [-11.373, 2.052, 13.248], [-9.951, 6.156, 13.248], [-15.638, 3.693, 13.248], [-14.216, 0.821, 13.248], [-18.481, 2.462, 13.248], [-17.059, 6.566, 13.248], [-20.613, 3.283, 11.677], [-19.191, 0.41, 11.677], [-17.77, 4.514, 11.677], [-23.456, 2.052, 11.677], [-22.035, 6.156, 11.677], [-3.554, 3.693, 11.677], [-2.132, 0.821, 11.677], [-0.711, 4.924, 11.677], [-6.397, 2.462, 11.677], [-4.976, 6.566, 11.677], [-10.662, 4.104, 11.677], [-9.24, 1.231, 11.677], [-7.819, 5.335, 11.677], [-13.505, 2.873, 11.677], [-12.084, 6.976, 11.677], [-16.348, 1.642, 11.677], [-14.927, 5.745, 11.677], [-18.481, 2.462, 10.102], [-17.059, 6.566, 10.102], [-15.638, 3.693, 10.102], [-21.324, 1.231, 10.102], [-19.902, 5.335, 10.102], [-1.422, 2.873, 10.102], [0.0, 0.0, 10.102], [-22.745, 4.104, 10.102], [-4.265, 1.642, 10.102], [-2.843, 5.745, 10.102], [-8.53, 3.283, 10.102], [-7.108, 0.41, 10.102], [-5.686, 4.514, 10.102], [-11.373, 2.052, 10.102], [-9.951, 6.156, 10.102], [-14.216, 0.821, 10.102], [-12.794, 4.924, 10.102], [-16.348, 1.642, 8.48], [-14.927, 5.745, 8.48], [-13.505, 2.873, 8.48], [-19.191, 0.41, 8.48], [-17.77, 4.514, 8.48], [-23.456, 2.052, 8.48], [-22.035, 6.156, 8.48], [-20.613, 3.283, 8.48], [-2.132, 0.821, 8.48], [-0.711, 4.924, 8.48], [-6.397, 2.462, 8.48], [-4.976, 6.566, 8.48], [-3.554, 3.693, 8.48], [-9.24, 1.231, 8.48], [-7.819, 5.335, 8.48], [-12.084, 6.976, 8.48], [-10.662, 4.104, 8.48], [-14.216, 0.821, 7.069], [-12.794, 4.924, 7.069], [-11.373, 2.052, 7.069], [-17.059, 6.566, 7.069], [-15.638, 3.693, 7.069], [-21.324, 1.231, 7.069], [-19.902, 5.335, 7.069], [-18.481, 2.462, 7.069], [-24.167, 6.976, 7.069], [-22.745, 4.104, 7.069], [-4.265, 1.642, 7.069], [-2.843, 5.745, 7.069], [-1.422, 2.873, 7.069], [-7.108, 0.41, 7.069], [-5.686, 4.514, 7.069], [-9.951, 6.156, 7.069], [-8.53, 3.283, 7.069]]}}], "notes_on_the_results": {"notes": ["in the first cell, the atoms of the sheet's lowest plane lie from 1.41 to 2.13 Å over the contact's top plane, and the barriers are means over places that differ by up to 0.47 eV", "in the second cell, the atoms of the sheet's lowest plane lie from 1.38 to 2.10 Å over the contact's top plane, and the barriers are means over places that differ by up to 0.46 eV", "the sheet is polar, so its ionisation energy and affinity are those of the side that faces the contact; on the free sheet's far side the vacuum level differs from that side's by −1.36 eV, in r²SCAN", "in the slab's own method the sheet's conduction edge lies at −0.03 eV from the Fermi level, so with 0.1 eV of smearing electrons enter that band and hold the Fermi level there; the electron barrier uses HSE06's edge with its spin–orbit shift, which lies at +0.13 eV from that one", "a bond in the sheet has changed by over 10%, so the barriers only say where the free sheet's edges would lie"]}, "run_times": ["starting structure from the learned potential PET-MAD, 2 runs (162 to 179 atoms): 131 to 215 s each on 16 vCPUs (AMD EPYC, Intel Xeon).", "r²SCAN+rVV10 relaxation in our DFT code, 4 runs (162 to 179 atoms): 5,483 to 5,637 s each on 60 vCPUs (AMD EPYC).", "r²SCAN+rVV10 single point in our DFT code, 2 runs (162 to 179 atoms): 299 to 359 s each on 60 vCPUs (AMD EPYC).", "r²SCAN+rVV10 single points on the whole and its two parts in our DFT code, 2 runs (162 to 179 atoms): 640 to 774 s each on 60 vCPUs (AMD EPYC)."]}